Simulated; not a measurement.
{"material": "P6₃/mmc Nb₄AlC₃(0001) on P6₃/mmc Cd(0001)", "family": "joints between two conductors", "design": {"substrate": "Cd", "film": "Nb4AlC3", "fit": 1}, "method": "One abrupt interface between two stoichiometric slabs in vacuum, at 0 K, with the film strained to the substrate. Each crystal was relaxed beforehand in r²SCAN+rVV10 in VASP. The learned potential PET-MAD ranked its faces and endings, and with D3 chose the arrangement, and but for a ferromagnet set the film's thinning and inner displacements and each slab's far face, which DFT holds as they are. r²SCAN+rVV10 in our DFT code (PAW, 480 eV, dipole correction) relaxed up to 6 Å on each side of the interface, and the same atoms of each slab alone, for up to three pairs of endings. The values are those of the pair with the highest work of separation less what its two cuts cost in the potential.", "check_against_measurements": {"summary": "The works were compared with published values for 30 pairs. The 6 pairs of solid elements, whose values rest on estimated surface energies, were 0.27 J/m² off (root mean square), but the 24 of a metal on a carbide, nitride or boride, mostly measured as liquid drops and then raised by 28% (the median by which the solid metals' calculated surface energies exceed their liquids' measured surface tensions), were 1.3 J/m² too high on average, and their differences hardly beat predicting none (1.15 against 1.26 J/m²). The work functions of 41 faces, nearly all of elements, were 0.31 eV off, and 0.11 eV too low on average. Works between other compounds, and the distance, are unchecked. About a fifth of the library was added after this comparison: most of its magnets, ordered alloys and semimetals, every crystal of over 24 atoms, and those with Pr, Nd or a noble gas.", "properties": {"work of separation": {"bar": "missed, with an error in a change of 1.18 J/m², against a bar of 0.45 and 1.44 for predicting no change", "least_change_taken_as_resolved": "1.45 J/m²"}, "contact potential": {"bar": "missed, with an error in a change of 0.41 eV, against a bar of 0.30 and 0.82 for predicting no change", "least_change_taken_as_resolved": "0.45 eV"}}}, "known_limit": "Where a line on other endings gives only their values, their warnings weren't printed. Such an ending may have a field, charge in its bands, next to no gap or rearranged atoms, as about half of those in a test of junctions did.", "warnings": ["Nothing tests whether the two crystals would react, or whether this interface could be grown. Other faces, endings or oxygen contents can give very different values."], "substrate": {"formula": "Cd", "space_group": "P6_3/mmc", "lattice_lengths_A": [2.981, 2.981, 5.549], "face": "(0001)", "cells_in_the_ending": 1, "outer_planes_before_relaxing": "Cd, Cd at 2.8 Å", "bare_work_function_eV": 3.86}, "film": {"formula": "Nb4AlC3", "space_group": "P6_3/mmc", "lattice_lengths_A": [3.135, 3.135, 24.262], "face": "(0001)", "cells_in_the_ending": 1, "outer_planes_before_relaxing": "Nb, C at 1.2 Å, Nb at 2.5 Å", "bare_work_function_eV": 4.6}, "fit": "12 cells of Nb₄AlC₃(0001) on 13 of Cd(0001), with [01-10] along [7-5-20], in 100.0 Å² and 161 atoms; the film is strained by −1.0% and −1.0% in the plane and +1.0% along its normal", "values": {"work_of_separation_J_per_m2": 2.69, "shortest_distance_across_A": 2.83, "contact_potential_eV": 0.74}, "standard_errors": {}, "definitions": {"work_of_separation_J_per_m2": "The energy to part the interface into two relaxed slabs, with the film still strained.", "shortest_distance_across_A": "The shortest distance between an atom of the substrate and one of the film.", "contact_potential_eV": "The film's work function less the substrate's, on the bare faces that join."}, "search": ["the learned potential PET-MAD, with D3's dispersion, relaxed 32 placings of 2 pairs of endings, and has a work of separation of 3.04 J/m² for this one", "Cd ends, before relaxing and in one cell of its face, in Cd, Cd at 2.8 Å", "Nb₄AlC₃ ends, before relaxing and in one cell of its face, in Nb, C at 1.2 Å, Nb at 2.5 Å"], "other_endings": ["in the same DFT with Nb₄AlC₃ ending in Al, Nb at 2.3 Å, which ranks 1.08 J/m² behind: contact potential +0.44 eV and work of separation 1.64 J/m²"], "bonding": "shortest distance across 2.83 Å (Nb–Cd, the film's atom first); contacts within 1.17 times their covalent radii and 0.7 Å of both atoms' shortest: Nb–Cd 33.0 per nm² at 2.83–3.54 Å", "structure": {"cell_A": [[-2.981, 10.326, 0.0], [-7.452, -7.745, 0.0], [0.0, 0.0, 38.4]], "symbols": "Cd Cd Cd Cd Cd Cd Cd Cd Cd Cd Cd Cd Cd Cd Cd Cd Cd Cd Cd Cd Cd Cd Cd Cd Cd Cd Cd Cd Cd Cd Cd Cd Cd Cd Cd Cd Cd Cd Cd Cd Cd Cd Cd Cd Cd Cd Cd Cd Cd Cd Cd Cd Cd Cd Cd Cd Cd Cd Cd Cd Cd Cd Cd Cd Cd Al Nb C Nb C Nb C Nb Al Nb C Nb C Nb C Nb Al Nb C Nb C Nb C Nb Al Nb C Nb C Nb C Nb Al Nb C Nb C Nb C Nb Al Nb C Nb C Nb C Nb Al Nb C Nb C Nb C Nb Al Nb C Nb C Nb C Nb Al Nb C Nb C Nb C Nb Al Nb C Nb C Nb C Nb Al Nb C Nb C Nb C Nb Al Nb C Nb C Nb C Nb", "substrate_atoms": 65, "positions_from_the_learned_potential_A": [[-4.48, -4.3, 7.59], [-5.96, -3.44, 10.4], [-4.47, -4.3, 13.12], [-5.95, -3.44, 15.81], [-4.5, -4.22, 18.43], [-5.97, -1.72, 7.59], [-7.46, -0.86, 10.4], [-5.96, -1.72, 13.12], [-7.5, -0.92, 15.79], [-6.01, -1.78, 18.43], [-7.46, 0.86, 7.59], [-8.95, 1.72, 10.4], [-7.45, 0.86, 13.12], [-8.87, 1.72, 15.64], [-7.6, 0.51, 18.4], [-2.99, -1.72, 7.59], [-4.47, -0.86, 10.4], [-2.98, -1.72, 13.12], [-4.53, -0.82, 15.84], [-2.94, -1.33, 18.39], [-4.48, 0.86, 7.59], [-5.96, 1.72, 10.4], [-4.47, 0.86, 13.12], [-5.97, 1.72, 15.83], [-4.55, 0.94, 18.44], [-5.97, 3.44, 7.59], [-7.46, 4.3, 10.4], [-5.96, 3.44, 13.12], [-7.39, 4.34, 15.82], [-5.84, 3.48, 18.44], [-1.5, 0.86, 7.59], [-2.98, 1.72, 10.4], [-1.49, 0.86, 13.12], [-2.97, 1.72, 15.83], [-1.1, 0.93, 18.39], [-2.99, 3.44, 7.59], [-4.47, 4.3, 10.4], [-2.98, 3.44, 13.12], [-4.46, 4.31, 15.82], [-2.99, 3.33, 18.44], [-4.48, 6.02, 7.59], [-5.96, 6.89, 10.4], [-4.47, 6.02, 13.12], [-5.98, 6.96, 15.8], [-4.71, 6.3, 18.4], [-8.95, 3.44, 7.59], [-7.46, -6.02, 10.4], [-8.94, 3.44, 13.12], [-7.36, -6.03, 15.79], [-8.62, 3.21, 18.38], [-7.46, -4.3, 7.59], [-1.49, 4.3, 10.4], [-7.45, -4.3, 13.12], [-1.48, 4.24, 15.83], [-7.35, -4.3, 18.43], [-8.95, -1.72, 7.59], [-2.98, 6.89, 10.4], [-8.94, -1.72, 13.12], [-3.01, 6.81, 15.64], [-1.83, 5.88, 18.39], [-2.99, 8.6, 7.59], [-1.49, -0.86, 10.4], [-2.98, 8.61, 13.12], [-1.53, -0.79, 15.64], [-3.0, 8.6, 17.91], [-3.18, 3.88, 30.81], [-3.69, 5.6, 28.59], [-1.95, 5.17, 27.4], [-3.19, 3.88, 26.09], [-3.69, 5.61, 24.75], [-1.94, 5.2, 23.4], [-3.18, 3.86, 22.14], [-3.63, 5.54, 20.9], [-6.91, 0.01, 30.81], [-7.42, 1.73, 28.59], [-5.68, 1.3, 27.4], [-6.92, 0.01, 26.09], [-7.43, 1.73, 24.74], [-5.69, 1.29, 23.41], [-6.91, 0.05, 22.08], [-7.39, 1.81, 20.89], [-3.93, 0.87, 30.81], [-4.43, 2.59, 28.59], [-2.7, 2.16, 27.4], [-3.94, 0.87, 26.09], [-4.43, 2.59, 24.75], [-2.69, 2.15, 23.41], [-3.96, 0.87, 22.13], [-4.44, 2.59, 20.94], [-0.95, 1.73, 30.81], [-1.45, 3.45, 28.59], [-7.17, -4.72, 27.4], [-0.96, 1.73, 26.09], [-1.46, 3.46, 24.74], [-7.17, -4.72, 23.4], [-1.0, 1.71, 22.08], [-1.46, 3.45, 20.9], [-7.65, -3.0, 30.81], [-8.16, -1.28, 28.59], [-6.42, -1.71, 27.4], [-7.66, -3.0, 26.09], [-8.16, -1.27, 24.74], [-6.41, -1.71, 23.4], [-7.67, -3.0, 22.09], [-8.09, -1.26, 20.9], [-4.67, -2.14, 30.81], [-5.18, -0.42, 28.59], [-3.44, -0.85, 27.4], [-4.68, -2.14, 26.09], [-5.17, -0.43, 24.74], [-3.42, -0.87, 23.4], [-4.67, -2.15, 22.09], [-5.18, -0.43, 20.9], [-1.69, -1.28, 30.81], [-2.2, 0.44, 28.59], [-0.46, 0.01, 27.4], [-1.7, -1.28, 26.09], [-2.19, 0.43, 24.75], [-0.46, -0.01, 23.37], [-1.69, -1.3, 22.02], [-2.29, 0.42, 20.9], [-5.42, -5.16, 30.81], [-5.93, -3.43, 28.59], [-4.19, -3.86, 27.4], [-5.43, -5.15, 26.09], [-5.93, -3.44, 24.74], [-4.19, -3.87, 23.4], [-5.43, -5.17, 22.08], [-5.93, -3.43, 20.92], [-5.42, 6.03, 30.81], [-2.94, -2.57, 28.59], [-4.19, 7.32, 27.4], [-5.43, 6.03, 26.09], [-2.94, -2.59, 24.74], [-4.17, 7.33, 23.38], [-5.4, 6.0, 22.09], [-2.96, -2.65, 20.9], [-2.44, 6.89, 30.81], [-2.94, 8.62, 28.59], [-8.66, 0.44, 27.4], [-2.45, 6.89, 26.09], [-2.94, 8.61, 24.74], [-8.67, 0.45, 23.37], [-2.44, 6.91, 22.02], [-2.94, 8.62, 20.81], [-9.14, 2.16, 30.81], [-6.67, -6.44, 28.59], [-7.91, 3.45, 27.4], [-9.15, 2.16, 26.09], [-6.68, -6.45, 24.74], [-7.94, 3.44, 23.4], [-9.17, 2.16, 22.02], [-6.73, -6.4, 20.9], [-6.16, 3.02, 30.81], [-6.67, 4.74, 28.59], [-4.93, 4.31, 27.4], [-6.17, 3.02, 26.09], [-6.68, 4.73, 24.74], [-4.93, 4.31, 23.41], [-6.17, 3.04, 22.13], [-6.67, 4.74, 20.9]], "relaxed_positions_A": [[-4.48, -4.3, 7.59], [-5.96, -3.44, 10.4], [-4.47, -4.3, 13.12], [-5.97, -3.43, 15.8], [-4.47, -4.21, 18.46], [-5.97, -1.72, 7.59], [-7.46, -0.86, 10.4], [-5.96, -1.72, 13.12], [-7.52, -0.91, 15.79], [-6.0, -1.77, 18.46], [-7.46, 0.86, 7.59], [-8.95, 1.72, 10.4], [-7.45, 0.86, 13.12], [-8.91, 1.72, 15.65], [-7.52, 0.55, 18.41], [-2.99, -1.72, 7.59], [-4.47, -0.86, 10.4], [-2.98, -1.72, 13.12], [-4.54, -0.82, 15.82], [-2.94, -1.38, 18.4], [-4.48, 0.86, 7.59], [-5.96, 1.72, 10.4], [-4.47, 0.86, 13.12], [-5.99, 1.72, 15.79], [-4.47, 0.93, 18.47], [-5.97, 3.44, 7.59], [-7.46, 4.3, 10.4], [-5.96, 3.44, 13.12], [-7.41, 4.34, 15.83], [-5.89, 3.4, 18.47], [-1.5, 0.86, 7.59], [-2.98, 1.72, 10.4], [-1.49, 0.86, 13.12], [-2.99, 1.74, 15.79], [-1.16, 0.95, 18.41], [-2.99, 3.44, 7.59], [-4.47, 4.3, 10.4], [-2.98, 3.44, 13.12], [-4.49, 4.32, 15.8], [-3.01, 3.4, 18.47], [-4.48, 6.02, 7.59], [-5.96, 6.89, 10.4], [-4.47, 6.02, 13.12], [-5.99, 6.98, 15.8], [-4.69, 6.24, 18.42], [-8.95, 3.44, 7.59], [-7.46, -6.02, 10.4], [-8.94, 3.44, 13.12], [-7.39, -6.04, 15.78], [-8.66, 3.22, 18.4], [-7.46, -4.3, 7.59], [-1.49, 4.3, 10.4], [-7.45, -4.3, 13.12], [-1.5, 4.24, 15.82], [-7.33, -4.33, 18.46], [-8.95, -1.72, 7.59], [-2.98, 6.89, 10.4], [-8.94, -1.72, 13.12], [-3.03, 6.84, 15.65], [-1.77, 5.88, 18.41], [-2.99, 8.6, 7.59], [-1.49, -0.86, 10.4], [-2.98, 8.61, 13.12], [-1.52, -0.8, 15.65], [-2.99, 8.59, 18.04], [-3.18, 3.88, 30.84], [-3.69, 5.6, 28.62], [-1.95, 5.17, 27.43], [-3.19, 3.88, 26.12], [-3.69, 5.61, 24.79], [-1.94, 5.18, 23.44], [-3.19, 3.87, 22.15], [-3.64, 5.57, 20.97], [-6.91, 0.01, 30.84], [-7.42, 1.73, 28.62], [-5.68, 1.3, 27.43], [-6.92, 0.01, 26.12], [-7.42, 1.73, 24.79], [-5.68, 1.3, 23.44], [-6.91, 0.04, 22.12], [-7.41, 1.79, 20.97], [-3.93, 0.87, 30.84], [-4.44, 2.59, 28.62], [-2.7, 2.16, 27.43], [-3.94, 0.87, 26.12], [-4.43, 2.59, 24.8], [-2.7, 2.16, 23.44], [-3.95, 0.87, 22.15], [-4.44, 2.59, 20.98], [-0.95, 1.73, 30.84], [-1.46, 3.45, 28.62], [-7.17, -4.72, 27.43], [-0.96, 1.73, 26.12], [-1.45, 3.46, 24.79], [-7.17, -4.72, 23.44], [-0.99, 1.72, 22.12], [-1.46, 3.45, 20.96], [-7.66, -3.0, 30.84], [-8.16, -1.28, 28.62], [-6.42, -1.71, 27.43], [-7.67, -3.0, 26.12], [-8.16, -1.27, 24.79], [-6.42, -1.71, 23.44], [-7.66, -2.99, 22.12], [-8.11, -1.25, 20.97], [-4.68, -2.14, 30.84], [-5.18, -0.42, 28.62], [-3.44, -0.85, 27.43], [-4.69, -2.14, 26.12], [-5.18, -0.42, 24.79], [-3.44, -0.86, 23.44], [-4.67, -2.15, 22.12], [-5.18, -0.42, 20.97], [-1.69, -1.28, 30.84], [-2.2, 0.44, 28.62], [-0.46, 0.01, 27.43], [-1.7, -1.28, 26.12], [-2.2, 0.44, 24.79], [-0.47, 0.0, 23.43], [-1.7, -1.3, 22.09], [-2.25, 0.41, 20.97], [-5.42, -5.16, 30.84], [-5.93, -3.43, 28.62], [-4.19, -3.86, 27.43], [-5.43, -5.15, 26.12], [-5.93, -3.43, 24.79], [-4.19, -3.87, 23.44], [-5.44, -5.16, 22.12], [-5.93, -3.43, 20.97], [-5.42, 6.03, 30.84], [-2.95, -2.57, 28.62], [-4.19, 7.32, 27.43], [-5.43, 6.03, 26.12], [-2.94, -2.58, 24.79], [-4.18, 7.32, 23.43], [-5.4, 6.01, 22.12], [-2.95, -2.63, 20.97], [-2.44, 6.89, 30.84], [-2.95, 8.62, 28.62], [-8.66, 0.44, 27.43], [-2.45, 6.89, 26.12], [-2.95, 8.62, 24.79], [-8.66, 0.45, 23.43], [-2.43, 6.9, 22.09], [-2.94, 8.62, 20.93], [-9.15, 2.16, 30.84], [-6.67, -6.44, 28.62], [-7.91, 3.45, 27.43], [-9.16, 2.16, 26.12], [-6.68, -6.44, 24.79], [-7.92, 3.46, 23.44], [-9.17, 2.17, 22.09], [-6.72, -6.41, 20.96], [-6.17, 3.02, 30.84], [-6.67, 4.74, 28.62], [-4.93, 4.31, 27.43], [-6.18, 3.02, 26.12], [-6.67, 4.74, 24.79], [-4.93, 4.32, 23.44], [-6.16, 3.03, 22.15], [-6.67, 4.74, 20.96]], "largest_force_eV_per_A": 0.032}, "run_times": ["structure search with the learned potential PET-MAD and D3 (161 atoms): 173 s on 16 vCPUs (AMD EPYC).", "r²SCAN+rVV10 relaxation of a slab in our DFT code, 5 runs (65 to 161 atoms): 49 to 1,129 s each on 16 vCPUs (AMD EPYC, Intel Xeon).", "r²SCAN+rVV10 single point of a slab in our DFT code, 2 runs (161 atoms): 237 to 274 s each on 60 vCPUs (AMD EPYC, Intel Xeon).", "r²SCAN+rVV10 single point of a slab in our DFT code, 3 runs (65 to 96 atoms): 48 to 117 s each on 16 vCPUs (AMD EPYC, Intel Xeon)."]}